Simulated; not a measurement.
{"formula": "LuIr", "space_group": "Pm-3m", "property": "relaxed structure and ground state", "method": {"name": "vdW-DF3-opt2", "program": "VASP 6.6.1", "in_general": "The crystal is relaxed with density functional theory in VASP, a plane-wave PAW code, using vdW-DF3-opt2, a nonlocal van der Waals functional, with spin. DFT starts from a learned potential's guess (PET-MAD or PET-OMat) where that lies near the starting structure, and from the starting structure too where the guess goes far. A few collinear magnetic orders are tried wherever a moment survives, and the relaxation keeps the starting symmetry unless such an order lowers it. All this is at 0 K, for perfectly ordered crystals, without zero-point energy, spin–orbit coupling or a Hubbard U. VASP gives the energies, forces and stresses, and our own optimiser moves the atoms and the cell, with the stress corrected for the finite cutoff."}, "structure": {"cell": {"a": 3.332}, "sites": [["Lu", "1a", 0, 0, 0], ["Ir", "1b", 0.5, 0.5, 0.5]], "relaxed_in": "vdW-DF3-opt2", "starting_structure": "a measured one from the Crystallography Open Database", "before_relaxation": {"space_group": "Pm-3m", "cell": {"a": 3.332}, "sites": [["Lu", "1a", 0, 0, 0], ["Ir", "1b", 0.5, 0.5, 0.5]]}}, "values": {"volume_Å3_per_atom": 18.5, "density_g_per_cm3": 16.48, "formation_energy_eV_per_atom": -0.921, "band_gap_eV": 0.0, "magnetic_order": "none"}, "measured": ["Measured at an unlisted temperature: a = 3.332 Å (Dwight et al., Acta Crystallographica 18, 835, 1965; COD 2310895). The relaxed volume is the same."], "notes_on_the_results": {"notes": ["Relaxed LuIr: space group Pm-3m, 2 atoms in the primitive cell, 18.50 Å³ per atom, 16.48 g/cm³", "Neighbours: Lu has 8 Ir at 2.89 Å and 6 Lu at 3.33 Å. Ir has 8 Lu at 2.89 Å and 6 Ir at 3.33 Å.", "Formation energy: −0.921 eV per atom, from hcp Lu (space group P6_3/mmc) and fcc Ir (space group Fm-3m).", "Magnetism: no moments. No lower state came from starting with parallel spins.", "Band gap (vdW-DF3-opt2): none, so it is a metal. The density of states at the Fermi level, averaged over about 0.1 eV, is 0.36 per eV per atom."]}, "run_times": {"this_calculation": ["VASP, vdW-DF3-opt2 single point, 3 runs (2 atoms, light settings): from 15 s (1,024 k-points) to 34 s (1,024 k-points, spin-polarised) on 16 vCPUs, summing to 66 s.", "The learned potential PET-OMat, finite-difference Hessian to precondition DFT's relaxation, 2 runs (2 atoms): 7 to 11 s each on 4 vCPUs (AMD EPYC).", "VASP, vdW-DF3-opt2 relaxation, 2 runs (2 atoms, 3 steps): 56 s (2,916 k-points) and 75 s (1,372 k-points) on 16 vCPUs (AMD EPYC).", "VASP, vdW-DF3-opt2 single point with band energies (2 atoms, 1,372 k-points, bands at 118 k-points): 37 s on 16 vCPUs (AMD EPYC).", "Together these used 64 vCPU-minutes."]}}